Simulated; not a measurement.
{"formula": "La6IrO12", "space_group": "R-3", "property": "band gap and magnetic moments under pressure", "method": {"name": "r²SCAN, from cells of slightly less and more volume with the shape and atoms relaxed, at 0 K", "program": "dft", "known_error": "In our tests of r²SCAN on nine mostly stiff crystals without moments, the gap's dE/d ln V was on average 1.0 eV from the measured one and its dE/dP 7 meV per GPa, though a soft crystal's error per GPa can be many times that, and those tests say nothing of a magnet's slopes."}, "notes": ["The slopes leave out spin–orbit coupling, which can change them.", "The remaining notes are on the crystal's structure and ground state.", "With spin–orbit coupling a gap in r²SCAN is usually too narrow, so it needn't be nearer the real one than the gap without.", "The magnetic orders were compared without spin–orbit coupling, which is strong on Ir, and can change which is lowest.", "r²SCAN can choose the wrong magnetic order, or give one to a crystal that really has none."], "caution": "Some of these results are doubtful; see the notes after them.", "structure": {"cell": {"a": 10.309, "c": 9.925}, "sites": [["La", "18f", 0.0478, 0.2556, 0.6489], ["Ir", "3a", 0, 0, 0], ["O", "18f", 0.0375, 0.2279, 0.405], ["O", "18f", 0.042, 0.1771, 0.8941]], "relaxed_in": "r²SCAN", "starting_structure": "a calculated one from the Alexandria database"}, "values": {"gap_slope_with_pressure_meV_per_GPa": -1.6, "gap_slope_with_log_volume_eV": 0.2, "least_direct_gap_slope_with_log_volume_eV": 0.21, "log_moment_slope_with_log_volume": 0.08, "hydrostatic_bulk_modulus_GPa": 130}, "ground_state": {"method": "r²SCAN", "program": "dft", "energy_above_hull_meV_per_atom": 0, "band_gap_eV": 1.21, "band_gap_with_spin_orbit_eV": 0.96, "magnetic_order": "antiferromagnetic"}, "notes_on_the_results": {"notes": ["With 2% less and more volume (steps of 0.02 in ln V), and the shape and atoms relaxed, in the same magnetic order, the pressure changes by +2.72 and −2.48 GPa, which is a bulk modulus of 130 GPa. Each 1% of volume changes a by 0.33% and c by 0.35%.", "The r²SCAN gap changes by −4 meV when squeezed and by +4 meV when stretched, so dE/d ln V is 0.20 eV and dE/dP is −1.6 meV per GPa.", "The gap stays direct, so the least direct gap has nearly the same slope.", "The integral of the spin density's size, which is 0.16 μB per atom, changes by −0.16% when squeezed and by +0.16% when stretched, so d ln m/d ln V is 0.08.", "A slope of under 1 eV in the volume is within the method's error, so even its sign is unsure.", "The remaining notes are on the crystal's structure and ground state.", "The ground state's band edges weren't searched for again with spin–orbit coupling, so its gap with that may be too wide.", "Without a U, the gap in r²SCAN of a compound with moments on an open d shell can be several times too narrow."]}, "run_times": {"this_property": ["r²SCAN relaxation in a fixed cell, 5 runs (38 atoms, 81 k-points, spin-polarised): from 52 s (3 steps) to 2.9 min (5 steps) on 16 vCPUs, summing to 8.6 min.", "r²SCAN single point with band energies, 3 runs (38 atoms, 81 k-points, spin-polarised): from 97 s (bands at 31 k-points) to 1.8 min (bands at 32 k-points) on 16 vCPUs, summing to 5.2 min.", "Together these used 3.7 vCPU-hours."]}}